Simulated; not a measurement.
{"title": "The residual resistivity of NiSi (MnP type) with a long-range order of 0.90", "composition, at.%": {"Ni": 50.0, "Si": 50.0}, "the perfect crystal": "NiSi (MnP type), Pnma (62)", "series": ["The residual resistivity of NiSi (MnP type) as it loses its order", "The residual resistivity of silicides with a long-range order of about 0.9"], "method": "The Kubo–Greenwood formula, summed by our own script on the levels and velocities of plane-wave PAW DFT in VASP 6.6.1, in r²SCAN, PBEsol and LDA, all on structures that PBEsol relaxed at 400 eV on 2×2×2 k-points. Each method has one self-consistent run on each cell, on 8 other inequivalent k-points, at 400 eV, with a Gaussian smearing of 0.1 eV and the PBE PAW datasets Si and Ni. These cells have no spin, since PBEsol, begun with parallel moments, had kept none over 0.15 μB by the end of its relaxation, though its iterations can lose weak ones. A periodic cell conducts perfectly by itself, so each one's conductivity, as a mean over directions, was summed with an added scattering rate η of 0.1 to 0.5 eV (a Lorentzian's half width), and fitted to 1/(ρ + aη) + cη. The result is the cells' mean ρ, and the extrapolation is our own. The atoms are at rest, so it leaves out phonons, as well as grain boundaries, surfaces, spin–orbit coupling and localisation beyond the cell.", "structures found by": "Three supercells of different shapes each had 96 Ni and 96 Si sites. In each, 5 random atoms of each element swapped places. The long-range order is 1 less the shares of each element's sites that hold the other, so that 0 is random. Each cell was shaken and relaxed on the learned potential PET-MAD, and PBEsol then relaxed its atoms and its cell. The disorder is frozen in, and wasn't annealed. We didn't calculate whether the crystal would hold so much, or would hold it in this form, so a real film may instead have other defects, clusters or a second phase.", "our tests": "We compared about 680 of our results with about 3 defects for each 100 sites, in PBEsol, with the dilute limit by another method and program, which they needn't match exactly. In hosts with ample carriers, about 530 defects with no spin gave a median of 0.99 times that limit, with four fifths between 0.78 and 1.22 times, and all between 0.3 and 2.5. Another 70 weak scatterers, whose limit is under 5 µΩ·cm, gave 0.8 to 2.3 times, and 34 that were run with spin 0.2 to 1.9. In semimetals and other hosts with few carriers, 46 gave 0.1 to 3.3 times. That leaves out the cases that we call unresolved and ten whose guests lay in another place, and no larger amount was compared. The functionals share these errors, so their spread is no bound on them.", "lab check": "This method narrowly passed its lab check on crystals. r²SCAN (or PBEsol, for three with moments) was off by a factor of 1.32 on average, where our limit for passing is 1.35, against the measured residual resistivities of 21 crystals with 2 to 26% of vacancies or solutes. It gave 0.6 to 1.3 times the measured value, but 3.5 times for one nitride whose perfect crystal is unstable. It put in the right order all ten pairs that differ only in amount, and whose measured values differ by over 20%. None had interstitials or exchanged atoms, and none was of NiAl, TiN, Ru, Mo, Rh or Ir.", "results": {"r²SCAN": {"the residual resistivity, in µΩ·cm": 61.1, "the same from each cell alone, µΩ·cm": [53.2, 73.8, 56.3], "the same from η of 0.2 to 0.6 eV, µΩ·cm": 66.5, "the same for the perfect crystal, which should give zero, µΩ·cm": 0.9, "states at the Fermi level, per eV and atom": 0.29, "the perfect crystal's states there": 0.26, "energy over the perfect crystal, eV per atom": 0.095}, "PBEsol": {"the residual resistivity, in µΩ·cm": 59.3, "the same from each cell alone, µΩ·cm": [50.8, 71.7, 55.4], "the same from η of 0.2 to 0.6 eV, µΩ·cm": 64.6, "the same for the perfect crystal, which should give zero, µΩ·cm": 1.0, "states at the Fermi level, per eV and atom": 0.31, "the perfect crystal's states there": 0.27, "energy over the perfect crystal, eV per atom": 0.091}, "LDA": {"the residual resistivity, in µΩ·cm": 58.6, "the same from each cell alone, µΩ·cm": [50.0, 70.9, 55.0], "the same from η of 0.2 to 0.6 eV, µΩ·cm": 63.9, "the same for the perfect crystal, which should give zero, µΩ·cm": 0.9, "states at the Fermi level, per eV and atom": 0.31, "the perfect crystal's states there": 0.27, "energy over the perfect crystal, eV per atom": 0.095}}, "the methods' range, as % of their mean": 4, "each element's rough share of the states at the Fermi level within the atoms' spheres, in r²SCAN, %": {"Ni": 82, "Si": 18}, "the relaxed cells, in PBEsol": {"density, g/cm³": 6.04, "the perfect crystal's density, g/cm³": 6.09, "swelling over the perfect crystal with as many sites, % by volume (unsure by 0.5 points or more)": 0.7, "the largest principal strain of any cell against the perfect crystal, at equal volumes, % (unsure by up to 2 points)": 1.7, "rms move of the atoms from their sites, Å": 0.16, "shortest and typical distance from an atom of the first element to the nearest of the second, Å": {"Ni–Ni": [2.34, 2.6], "Ni–Si": [2.19, 2.27], "Si–Si": [2.36, 2.6]}}, "the first cell": {"vectors, Å": [[-0.011, 6.74, -11.148], [-10.164, -6.748, -5.589], [-10.154, 6.75, 5.569]], "atoms, Å": [["Si", -14.32, 1.0, -5.14], ["Si", -11.11, 2.56, -0.49], ["Si", -11.93, 0.99, -3.21], ["Si", -14.36, 0.89, 0.46], ["Si", -13.64, 9.27, -7.86], ["Si", -11.12, 9.27, -6.25], ["Si", -11.82, 7.6, -8.82], ["Si", -14.37, 4.26, -10.63], ["Si", -13.65, 5.9, -7.86], ["Si", -11.06, 5.84, -6.06], ["Si", -11.8, 4.27, -8.78], ["Si", -14.4, 4.2, -5.01], ["Si", -13.64, 5.82, -2.35], ["Si", -11.07, 5.81, -0.42], ["Si", -11.9, 4.09, -3.2], ["Si", -14.37, 4.19, 0.41], ["Si", -3.36, -0.75, -2.33], ["Si", -11.08, 12.74, -6.18], ["Si", -11.8, 4.24, 2.31], ["Si", -10.28, 9.4, -3.9], ["Si", -14.38, 7.56, -5.04], ["Si", -3.41, 2.43, -7.92], ["Si", -11.06, 9.12, -0.59], ["Si", -11.8, 7.43, -3.28], ["Si", -9.3, -2.47, -5.04], ["Si", -8.55, -0.78, -2.35], ["Si", -5.94, 5.92, -11.58], ["Si", -6.67, -2.47, -3.28], ["Si", -9.03, 0.93, -10.27], ["Si", -8.38, 2.43, -7.96], ["Si", -6.01, 2.4, -6.1], ["Si", -9.27, 0.84, -5.14], ["Si", -8.54, 2.48, -2.33], ["Si", -5.97, 2.46, -0.43], ["Si", -6.68, 0.82, -3.24], ["Si", -9.26, 0.85, 0.48], ["Si", -8.55, 9.24, -7.86], ["Si", -6.02, 9.31, -6.02], ["Si", -6.7, 7.57, -8.85], ["Si", -9.28, 4.33, -10.7], ["Si", -8.51, 5.88, -7.86], ["Si", -5.89, 5.88, -6.46], ["Si", -6.66, 4.19, -8.83], ["Si", -5.08, 5.9, -4.04], ["Si", -9.19, 4.18, -5.13], ["Si", -8.47, 5.8, -2.41], ["Si", -5.95, 5.84, -0.67], ["Si", -6.69, 4.06, -3.27], ["Si", -15.28, -0.82, -3.89], ["Si", -9.19, 4.17, 0.45], ["Si", -8.51, 5.94, 3.27], ["Si", -16.18, 5.92, -11.58], ["Si", -6.77, 4.12, 2.37], ["Si", -9.24, 7.46, -5.1], ["Si", -8.53, 9.2, -2.26], ["Si", -16.2, 2.55, -5.99], ["Si", -6.73, 7.67, -3.29], ["Si", -9.23, 7.36, 0.39], ["Si", -18.53, 2.71, -2.29], ["Si", -16.16, 2.59, -0.58], ["Si", -16.95, 0.98, -3.24], ["Si", -9.31, 11.13, -5.19], ["Si", -18.7, 5.82, -7.86], ["Si", -16.19, 5.92, -6.0], ["Si", -16.89, 4.2, -8.86], ["Si", -0.17, 2.25, -3.76], ["Si", -4.11, 0.8, -5.11], ["Si", -3.31, 2.39, -2.41], ["Si", -11.06, -4.18, -6.03], ["Si", -4.16, 0.84, 0.57], ["Si", -13.6, 2.56, -13.44], ["Si", -11.03, 2.73, -11.5], ["Si", -12.05, 0.75, -14.4], ["Si", -4.15, 4.19, -10.64], ["Si", -11.14, -0.95, -11.64], ["Si", -1.87, 4.43, -8.7], ["Si", -4.16, 4.04, -5.23], ["Si", -13.65, -0.85, -7.83], ["Si", -11.11, -0.81, -6.03], ["Si", -11.83, -2.47, -8.87], ["Si", -14.32, -2.63, -5.18], ["Si", -13.54, -0.76, -2.21], ["Si", -11.1, 5.94, -11.58], ["Si", -11.81, -2.48, -3.27], ["Si", -14.3, 0.98, -10.86], ["Si", -13.64, 2.57, -7.87], ["Si", -11.03, 2.52, -6.14], ["Si", -11.8, 0.85, -8.88], ["Si", -10.11, 0.91, -12.89], ["Si", -9.24, -5.85, -5.1], ["Si", -8.49, 2.71, -13.5], ["Si", -6.0, 2.54, -11.63], ["Si", -16.92, 7.64, -8.82], ["Si", -9.34, -2.62, -10.69], ["Si", -8.33, -0.86, -8.12], ["Si", -5.98, -0.82, -6.07], ["Ni", -15.25, 0.78, -1.74], ["Ni", -12.7, 2.57, -4.7], ["Ni", -10.2, 2.52, -3.88], ["Ni", -12.6, 0.83, -0.92], ["Ni", -13.51, 2.5, -2.38], ["Ni", -15.23, 7.58, -7.3], ["Ni", -12.76, 2.55, 1.07], ["Ni", -10.21, 2.53, 1.75], ["Ni", -12.68, 7.56, -6.59], ["Ni", -15.25, 4.23, -7.29], ["Ni", -12.78, 5.91, -10.05], ["Ni", -10.21, 5.93, -9.38], ["Ni", -12.7, 4.24, -6.62], ["Ni", -15.22, 4.27, -1.75], ["Ni", -12.75, 5.83, -4.55], ["Ni", -10.21, 5.78, -3.86], ["Ni", -12.62, 4.24, -1.01], ["Ni", -5.01, 4.26, -12.88], ["Ni", -12.81, 5.8, 0.99], ["Ni", -10.14, 5.77, 1.73], ["Ni", -12.66, 10.97, -6.63], ["Ni", -5.02, 0.8, -7.35], ["Ni", -12.61, 9.27, -4.49], ["Ni", -12.62, 7.49, -1.08], ["Ni", -10.15, 4.31, -12.9], ["Ni", -7.67, -0.81, -4.51], ["Ni", -5.1, -0.84, -3.83], ["Ni", -7.56, 4.34, -12.23], ["Ni", -10.1, 0.79, -7.38], ["Ni", -7.72, 2.77, -10.23], ["Ni", -5.11, 2.53, -9.45], ["Ni", -7.6, 0.74, -6.6], ["Ni", -6.93, 0.81, -8.99], ["Ni", -10.14, 0.87, -1.74], ["Ni", -7.66, 2.46, -4.54], ["Ni", -5.1, 2.44, -3.85], ["Ni", -7.57, 0.82, -1.03], ["Ni", -10.11, 7.54, -7.31], ["Ni", -7.67, 2.49, 1.05], ["Ni", -5.13, 2.56, 1.76], ["Ni", -7.57, 7.58, -6.61], ["Ni", -10.05, 4.2, -7.33], ["Ni", -7.65, 5.88, -10.08], ["Ni", -5.12, 5.87, -9.38], ["Ni", -7.52, 4.17, -6.63], ["Ni", -10.09, 4.19, -1.77], ["Ni", -7.44, 5.86, -4.56], ["Ni", -7.52, 4.16, -1.07], ["Ni", -10.1, 10.98, -7.35], ["Ni", -7.5, 5.88, 1.07], ["Ni", -7.57, 10.97, -6.61], ["Ni", -10.09, 7.4, -1.77], ["Ni", -7.75, 9.29, -4.52], ["Ni", -15.3, 2.56, -9.42], ["Ni", -7.54, 7.49, -1.11], ["Ni", -20.14, 0.99, -1.71], ["Ni", -18.02, 2.38, -4.64], ["Ni", -15.35, 2.52, -3.84], ["Ni", -17.72, 0.87, -1.05], ["Ni", -10.14, 10.86, -1.81], ["Ni", -17.86, 5.93, -10.07], ["Ni", -15.34, 5.95, -9.39], ["Ni", -17.78, 4.13, -6.66], ["Ni", -5.01, 0.84, -1.71], ["Ni", -2.54, 2.52, -4.56], ["Ni", -2.5, 0.91, -0.91], ["Ni", -1.7, 0.71, -3.17], ["Ni", -5.07, 7.76, -7.35], ["Ni", -12.73, -4.18, -4.49], ["Ni", -10.23, -4.22, -3.79], ["Ni", -12.42, 1.03, -12.1], ["Ni", -4.99, 4.03, -7.36], ["Ni", -2.58, 5.88, -10.21], ["Ni", -10.25, -0.75, -14.97], ["Ni", -2.41, 4.04, -6.55], ["Ni", -3.34, 5.98, -7.71], ["Ni", -4.98, 4.05, -1.76], ["Ni", -12.83, -0.82, -10.12], ["Ni", -10.27, -0.86, -9.45], ["Ni", -12.65, -2.56, -6.67], ["Ni", -15.22, 4.27, -12.88], ["Ni", -12.82, -0.8, -4.49], ["Ni", -10.28, -0.74, -3.82], ["Ni", -12.69, 4.25, -12.18], ["Ni", -15.22, 0.9, -7.33], ["Ni", -12.76, 2.6, -10.05], ["Ni", -10.21, 2.63, -9.36], ["Ni", -12.67, 0.84, -6.67], ["Ni", -7.66, -4.16, -4.53], ["Ni", -15.29, 2.55, 1.74], ["Ni", -7.75, 0.92, -12.24], ["Ni", -10.13, -2.45, -7.29], ["Ni", -7.89, -0.94, -10.41], ["Ni", -15.32, 5.9, -3.84], ["Ni", -7.63, -2.38, -6.52], ["Ni", -17.08, 4.21, -3.33]]}, "run_times": ["relaxations with the learned potential PET-MAD, and not DFT, 4 runs (192 atoms): 35 to 1,516 s each on 4 vCPUs (AMD EPYC).", "PBEsol test for moments, in VASP, 4 runs (192 atoms): 892 to 2,066 s each on 32 vCPUs (AMD EPYC).", "PBEsol relaxation, in VASP, 6 runs (192 atoms): 888 to 3,869 s each on 32 vCPUs (AMD EPYC, Intel Xeon).", "r²SCAN single point with optical matrix elements, in VASP, 6 runs (192 atoms): 1,381 to 3,851 s each on 32 vCPUs (AMD EPYC, Intel Xeon).", "PBEsol single point with optical matrix elements, in VASP, 6 runs (192 atoms): 1,223 to 1,924 s each on 32 vCPUs (AMD EPYC, Intel Xeon).", "LDA single point with optical matrix elements, in VASP, 6 runs (192 atoms): 884 to 1,992 s each on 32 vCPUs (AMD EPYC, Intel Xeon)."]}